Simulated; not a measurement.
{"formula": "TiCoPtZn", "space_group": "F-43m", "property": "plasma frequency and Fermi velocity", "method": {"name": "r²SCAN", "program": "The DFT code and BoltzTraP2 26.3.1", "known_error": "In our tests on 28 metals, its plasma frequencies missed the measured ones by 13% in the median and were mostly too high, most of all in the magnets Fe and FeSn, at 1.7 and 2.6 times the measured."}, "notes": ["BoltzTraP2 interpolated the bands from 180 irreducible k-points. The sums over the Fermi surface are at 300 K, without spin–orbit coupling, averaged over magnetic domains. The plasma frequency is Drude's, unscreened. All electrons are taken to have one mean free path λ, which isn't calculated. Correlations that make electrons heavier are left out.", "These are the figures of the magnetic order that is given, and can change much with that order.", "The remaining notes are on the crystal's structure and ground state.", "r²SCAN can give a metal moments that are too large, or that the real one lacks, and can choose the wrong order."], "caution": "The crystal's structure or ground state is in some doubt; see the notes after the results.", "values": {"plasma_frequency_eV": 3.39, "rms_fermi_velocity_1e5_m_per_s": 4.36, "resistivity_times_mean_free_path_1e-16_ohm_m2": 19.0}, "structure": {"cell": {"a": 6.035}, "sites": [["Ti", "4a", 0, 0, 0], ["Co", "4c", 0.25, 0.25, 0.25], ["Pt", "4d", 0.75, 0.75, 0.75], ["Zn", "4b", 0.5, 0.5, 0.5]], "relaxed_in": "r²SCAN", "starting_structure": "a calculated one from the Alexandria database"}, "ground_state": {"method": "r²SCAN", "program": "dft", "energy_above_hull_meV_per_atom": 0, "magnetic_order": "antiferromagnetic"}, "notes_on_the_results": {"notes": ["On their own k-mesh, these sums have 0.32 states per eV and atom at the Fermi level.", "The remaining notes are on the crystal's structure and ground state.", "The crystal's relaxation moved far from the starting structure.", "The crystal's relaxation began in space group I-4m2 with 4 atoms in the primitive cell, and ended within 0.03 Å of the higher symmetry of space group F-43m."]}, "run_times": {"this_property": ["r²SCAN single point with band energies, 3 runs (8 atoms, 768 k-points, spin-polarised): from 16 s (bands at 75 k-points) to 40 s (bands at 320 k-points) on 16 vCPUs (AMD EPYC), summing to 78 s.", "BoltzTraP2, band interpolation and Boltzmann transport, 2 runs (8 atoms, 8 bands): 4 s (75 irreducible k-points) and 6 s (180 irreducible k-points) on 4 vCPUs (AMD EPYC).", "Together these used 21 vCPU-minutes."]}}